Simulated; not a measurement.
{"film": "borosilicate glass with four B to 15 Si", "guest": "Au", "method": "Plane-wave PAW DFT in our DFT code, at Γ, in fixed periodic cells with one added atom of the guest. Many starts were proposed by a learned potential, and r²SCAN found every structure here, with a cutoff of 330 eV, coarse grids and a held total spin. Energies are single points at those structures, with a free spin and the program's search for lower electronic states, in r²SCAN, r²SCAN+rVV10 and PBEsol at 570 eV, and in HSE06 and DD-PBE0 at 510 eV. (The cutoffs are smooth, and the program's warnings quote their upper ends, 10% higher.) Another method may prefer another site, spin or path than r²SCAN's. DD-PBE0 is PBE0 with 1/ε∞ of exact exchange, here 0.47. A full shell with a wide gap was tested for a magnetic state only in r²SCAN. There is no spin–orbit coupling, and no thermal or zero-point term. A cell's highest filled and lowest empty Kohn–Sham levels are given where they lie at the guest, shifted for its images, which can put them outside the gap.", "cells": "The film is modelled by 5 periodic cells, with no surface, which were chosen from 12 for a low energy and a wide gap. Each was built from chosen groups, with no dangling bond, by Wooten, Winer and Weaire's bond switching on our own rough springs, at a chosen 2.12 g/cm³, so its chemistry is assumed, and a deposited film has more defects. The learned potential PET-MAD-S 1.6 then relaxed each, with or without a brief anneal, and kept whichever of 40 or more local disturbances lowered it, and r²SCAN+rVV10 relaxed it to zero stress. This record uses 2 of them.", "check_against_measurements": "We found no measured energy of solution or charge level to check these against. Ten ions' bonds in silica, two silicate glasses and As₂Se₃ were a mean of 3.7% from those in X-ray absorption, and mostly too long, which missed our mark of 3%. The measured ions have compensating charges nearby, which these lack, and six are in a glass of another composition.", "known_errors": "Cells scatter by a median 0.14 eV, and in 10 trials another seed's first search moved the stablest energy by a mean of 0.15 eV (each about 6% of a typical one), and at worst by 0.65 eV. In cells four times as large, 9 energies at charge +1 moved by a mean of 0.02 eV (about 1%), 16 at +2 by 0.10 eV (2%), and 10 at higher charges by 0.25 eV (5%), and at worst by 0.53 eV. About a tenth of charged sites have a potential that is centred away from the guest, and can be further off. VASP's r²SCAN, at the same structures, differed from 21 energies of solution by a mean of 0.04 eV (1.5%). A search twice as hard found a site over 0.1 eV lower for 16 of 81 charges, and ended that much higher for 3. Real films have rarer and deeper sites, and other defects, than a few small cells do, and their density may differ.", "film_alone": {"atoms_in_a_cell": {"Si": 30, "B": 8, "O": 72}, "density_g_per_cm3": 2.11, "r²SCAN_permittivity_at_Γ_as_a_median_of_three_cells": {"static": 3.62, "optical": 2.11}, "gap_at_Γ_eV": {"r²SCAN": 6.36, "r²SCAN+rVV10": 6.22, "PBEsol": 5.68, "HSE06": 7.48, "DD-PBE0": 10.54}}, "definitions": "An energy of solution is that of moving one atom from its own crystal (fcc Au, relaxed in each semilocal method on a dense mesh), or from the vacuum, to the lowest site found in a cell. Any electrons go to or from the middle of that method's gap. A real contact sets another Fermi level, and each eV higher adds the charge × 1 eV, so a negative energy needn't mean that the metal dissolves. A charge is the whole cell's, and needn't be the guest's oxidation state. Its images are corrected by Kumagai and Oba's scheme. Charges from −1 to +3 were tried. A learned potential relaxed over 100 starts in a cell, in its voids and its bonds, and at each charge r²SCAN relaxed the lowest few and some others. The guest replaces no atom, so a slow reaction with the film could end lower. A charge has values only if r²SCAN leaves no loose electron, hole or spin in the film in at least half of the cells, though the film's own bonds may take up or give a pair of electrons. A level under 0 or over the gap lies in a band. Two of the film's atoms count as bonded up to 0.33 Å over their covalent radii's sum, unless both are Si, Ge, B or P and they share two or more N, O or C neighbours. A bond is listed as broken or made only if their distance also changes by over 0.5 Å, and a metal's contacts with metals, Si or Ge aren't listed.", "stablest_charge_at_mid-gap": {"r²SCAN": "+1", "r²SCAN+rVV10": "+1", "PBEsol": "+1", "HSE06": "+1", "DD-PBE0": "+1"}, "its_mean_energy_of_solution_eV": {"from_its_crystal": {"r²SCAN": 3.06, "r²SCAN+rVV10": 3.04, "PBEsol": 3.25}, "from_the_free_atom": {"r²SCAN": -0.37, "r²SCAN+rVV10": -0.78, "PBEsol": -0.49, "HSE06": -0.23, "DD-PBE0": -0.66}}, "references'_moments_μB": {"the_free_atom": 1.0}, "mean_charge_levels_over_the_valence_edge_eV": {"r²SCAN": {"+2/+1": -0.96, "+1/0": 3.19, "0/−1": 3.52}, "r²SCAN+rVV10": {"+2/+1": -0.94, "+1/0": 3.22, "0/−1": 3.46}, "PBEsol": {"+2/+1": -1.0, "+1/−1": 2.95}, "HSE06": {"+2/+1": -0.55, "+1/0": 4.0, "0/−1": 4.83}, "DD-PBE0": {"+2/+1": 1.14, "+1/0": 6.0, "0/−1": 7.14}}, "methods_agree_on": {"the_stablest_charge": true, "the_sign_from_its_crystal": true, "the_sign_from_the_free_atom": true}, "by_charge": {"−1": {"mean_from_its_crystal_eV": {"r²SCAN": 3.41, "r²SCAN+rVV10": 3.5, "PBEsol": 3.46}, "mean_from_the_free_atom_eV": {"r²SCAN": -0.01, "r²SCAN+rVV10": -0.32, "PBEsol": -0.27, "HSE06": 1.11, "DD-PBE0": 1.95}, "r²SCAN_lowest_sites": {"cell 1": {"from_its_crystal_eV": 3.42, "charge_correction_in_that_eV": 0.47, "film's_bonds_changed": "none", "neighbours_Å": "B 2.21, B 2.29", "guest's_Bader_charge_e": -0.44, "cell's_moment_μB": 0, "highest_filled_level": {"over_the_film's_valence_edge_eV": 3.66, "share_on_the_guest": 0.56}, "atoms_within_3.6_Å_of_the_guest_xyz": "B -1.69 -1.41 0.08; B -0.03 2.24 0.51; O 1.31 2.31 0.03; O -1.05 -2.71 0.10; O -2.42 -1.11 1.27; O -2.48 -1.21 -1.08; O -1.01 2.80 -0.33; O -0.21 2.39 1.89; O 0.83 -2.60 -1.84; O 2.66 -1.23 1.55; Si 0.34 -3.29 -0.44; O 1.54 -3.08 0.61"}, "cell 2": {"from_its_crystal_eV": 3.41, "charge_correction_in_that_eV": 0.5, "film's_bonds_changed": "none", "neighbours_Å": "B 2.15", "guest's_Bader_charge_e": -0.53, "cell's_moment_μB": 0, "highest_filled_level": {"over_the_film's_valence_edge_eV": 4.07, "share_on_the_guest": 0.67}, "atoms_within_3.6_Å_of_the_guest_xyz": "B -1.00 -1.78 0.66; O -2.31 -1.34 1.03; O -1.04 -2.70 -0.46; O 0.35 1.62 -2.48; O -0.30 -2.39 1.76; O 2.32 -1.56 1.51; O 3.39 0.51 0.11; Si 1.11 -2.16 2.44; Si 3.11 -0.16 1.56; O -1.90 0.33 -2.98; O 2.34 0.83 2.60"}}}, "0": {"mean_from_its_crystal_eV": {"r²SCAN": 3.07, "r²SCAN+rVV10": 3.15, "PBEsol": 3.51}, "mean_from_the_free_atom_eV": {"r²SCAN": -0.36, "r²SCAN+rVV10": -0.67, "PBEsol": -0.23, "HSE06": 0.03, "DD-PBE0": 0.07}, "r²SCAN_lowest_sites": {"cell 1": {"from_its_crystal_eV": 3.08, "film's_bonds_changed": "none", "neighbours_Å": "none (the nearest is O at 3.28)", "guest's_Bader_charge_e": 0.03, "cell's_moment_μB": 1.0, "guest's_Hirshfeld_moment_μB": 0.82, "highest_filled_level": {"over_the_film's_valence_edge_eV": 2.15, "share_on_the_guest": 0.81}, "lowest_empty_level": {"over_the_film's_valence_edge_eV": 3.31, "share_on_the_guest": 0.79}, "atoms_within_3.6_Å_of_the_guest_xyz": "O -0.70 -3.20 -0.19; O -0.08 -1.75 -2.94; O -3.35 -0.22 -1.08"}, "cell 2": {"from_its_crystal_eV": 3.06, "film's_bonds_changed": "none", "neighbours_Å": "none (the nearest is O at 2.85)", "guest's_Bader_charge_e": 0.03, "cell's_moment_μB": 1.0, "guest's_Hirshfeld_moment_μB": 0.76, "highest_filled_level": {"over_the_film's_valence_edge_eV": 2.19, "share_on_the_guest": 0.75}, "lowest_empty_level": {"over_the_film's_valence_edge_eV": 3.3, "share_on_the_guest": 0.74}, "atoms_within_3.6_Å_of_the_guest_xyz": "O 0.41 0.84 -2.70; B -1.03 -2.83 0.41; O -2.22 -2.19 0.65; O 1.92 2.41 -1.13; O 2.43 0.14 2.26; O 2.31 -2.19 1.08; O -0.20 -3.11 1.45; O 3.48 -0.19 -0.24; O -0.78 -3.30 -0.84; Si 3.20 -0.84 1.22"}}}, "+1": {"mean_from_its_crystal_eV": {"r²SCAN": 3.06, "r²SCAN+rVV10": 3.04, "PBEsol": 3.25}, "mean_from_the_free_atom_eV": {"r²SCAN": -0.37, "r²SCAN+rVV10": -0.78, "PBEsol": -0.49, "HSE06": -0.23, "DD-PBE0": -0.66}, "r²SCAN_lowest_sites": {"cell 1": {"from_its_crystal_eV": 3.08, "charge_correction_in_that_eV": 0.39, "film's_bonds_changed": "none", "neighbours_Å": "O 2.02, O 2.05", "guest's_Bader_charge_e": 0.56, "cell's_moment_μB": 0, "highest_filled_level": {"over_the_film's_valence_edge_eV": -0.43, "share_on_the_guest": 0.74}, "lowest_empty_level": {"over_the_film's_valence_edge_eV": 4.32, "share_on_the_guest": 0.44}, "atoms_within_3.6_Å_of_the_guest_xyz": "O -0.78 1.73 -0.71; O 0.95 -1.56 0.92; O 1.51 0.62 2.34; B -1.98 2.16 -0.06; Si 1.82 -0.96 2.23; B 0.82 -2.91 0.45; O -2.04 2.10 1.27; Si -0.06 2.55 -2.00; O -0.41 -3.28 0.09; O 1.51 2.23 -2.00; O 3.05 0.13 -1.63"}, "cell 2": {"from_its_crystal_eV": 3.03, "charge_correction_in_that_eV": 0.4, "film's_bonds_changed": "none", "neighbours_Å": "O 2.06, O 2.08", "guest's_Bader_charge_e": 0.58, "cell's_moment_μB": 0, "highest_filled_level": {"over_the_film's_valence_edge_eV": -0.41, "share_on_the_guest": 0.75}, "lowest_empty_level": {"over_the_film's_valence_edge_eV": 4.08, "share_on_the_guest": 0.48}, "atoms_within_3.6_Å_of_the_guest_xyz": "O -0.47 0.10 2.00; O 0.74 -0.22 -1.93; O 2.60 -1.07 -0.40; B 0.70 0.46 2.77; Si 2.34 -0.79 -1.97; Si -1.57 -1.01 2.63; O 1.73 -0.40 2.71; Si -0.09 0.10 -3.35; O -1.64 -0.05 -2.99; O -2.88 -0.83 1.76"}}}, "+2": {"mean_from_its_crystal_eV": {"r²SCAN": 7.2, "r²SCAN+rVV10": 7.09, "PBEsol": 7.09}, "mean_from_the_free_atom_eV": {"r²SCAN": 3.77, "r²SCAN+rVV10": 3.27, "PBEsol": 3.36, "HSE06": 4.06, "DD-PBE0": 3.48}, "r²SCAN_lowest_sites": {"cell 1": {"from_its_crystal_eV": 7.17, "charge_correction_in_that_eV": 1.42, "film's_bonds_changed": "none", "neighbours_Å": "O 2.01, O 2.04, O 2.58", "guest's_Bader_charge_e": 0.87, "cell's_moment_μB": 1.0, "guest's_Hirshfeld_moment_μB": 0.38, "lowest_empty_level": {"over_the_film's_valence_edge_eV": -1.65, "share_on_the_guest": 0.47}, "atoms_within_3.6_Å_of_the_guest_xyz": "O -0.86 1.63 -0.79; O 0.91 -1.63 0.80; O 1.36 0.51 2.14; B -2.08 2.07 -0.15; Si 1.77 -1.07 2.13; B 0.73 -2.99 0.32; O -2.14 1.96 1.18; Si -0.15 2.47 -2.10; O 1.42 2.12 -2.08; O -0.52 -3.29 -0.04; O 2.91 0.02 -1.74"}, "cell 2": {"from_its_crystal_eV": 7.22, "charge_correction_in_that_eV": 1.62, "film's_bonds_changed": "none", "neighbours_Å": "O 2.04, O 2.10, O 2.29", "guest's_Bader_charge_e": 1.03, "cell's_moment_μB": 1.0, "guest's_Hirshfeld_moment_μB": 0.57, "lowest_empty_level": {"over_the_film's_valence_edge_eV": -1.49, "share_on_the_guest": 0.56}, "atoms_within_3.6_Å_of_the_guest_xyz": "O -1.93 -0.54 0.41; O 1.94 0.79 -0.11; O 0.46 -1.70 1.47; O 1.40 0.26 2.38; B -2.26 -0.51 1.84; B 1.11 -1.05 2.55; B -2.91 -0.26 -0.58; Si 2.44 1.14 1.50; O -2.52 -0.46 -1.83; O -1.87 0.60 2.48; Si 2.11 1.87 -1.45; O 1.49 1.18 -2.75; O 1.23 3.11 -0.99; O 0.21 -3.49 -0.43; Si 0.85 -3.30 1.02"}}}}, "charges_with_no_value": {"+3": "In r²SCAN a hole lies in the film, or in a new bond between its anions, in most or all of the cells."}, "doubts": ["Some of these results are doubtful; see the notes after them."], "notes_on_the_results": {"doubts": ["At charge +2 in cell 1, the charge may only just stay at the guest, as it didn't in the search's first look, which can have been at another site.", "At charge +2, the cells' sites rank quite differently in HSE06 and DD-PBE0 than in r²SCAN, so the mean there is probably too high, and its levels unsure."]}, "run_times": ["the guest's starting places, by geometry alone, 2 runs: 10 to 12 s each on 4 vCPUs (AMD EPYC 9755).", "relaxations with a learned potential, and not DFT, 20 runs (111 atoms): 3 to 28 s each on one shared H100.", "relaxations at each charge, in r²SCAN at the searches' cutoff, in our DFT code, 2 runs (111 atoms): 141 to 163 s each on one H100.", "single points in r²SCAN, then r²SCAN+rVV10, then PBEsol, with the search for lower states, in our DFT code, 10 runs (110 to 111 atoms): 58 to 295 s each on 8 vCPUs (AMD EPYC, AMD EPYC 9755).", "single points in HSE06, then DD-PBE0, with the search for lower states, in our DFT code, 2 runs (110 atoms): 16 to 19 s each on one H200.", "single points in HSE06, then DD-PBE0, with the search for lower states, in our DFT code, 8 runs (111 atoms): 17 to 33 s each on one H100.", "relaxations of the film with the guest taken out, in r²SCAN at the searches' cutoff, in our DFT code, 2 runs (110 atoms): 285 to 416 s each on 4 vCPUs (AMD EPYC 9755).", "the free atom in r²SCAN, in our DFT code (1 atoms): 26 s on 8 vCPUs (AMD EPYC).", "the free atom in r²SCAN+rVV10, in our DFT code (1 atoms): 33 s on 8 vCPUs (AMD EPYC).", "the free atom in PBEsol, in our DFT code (1 atoms): 16 s on 8 vCPUs (AMD EPYC).", "the free atom in HSE06, in our DFT code (1 atoms): 22 s on 8 vCPUs (AMD EPYC).", "the free atom in DD-PBE0, in our DFT code (1 atoms): 53 s on 8 vCPUs (AMD EPYC 9755).", "the guest's own crystal, relaxed in r²SCAN, in our DFT code (1 atoms): 10 s on 8 vCPUs (AMD EPYC).", "the guest's own crystal, relaxed in r²SCAN+rVV10, in our DFT code (1 atoms): 11 s on 8 vCPUs (AMD EPYC).", "the guest's own crystal, relaxed in PBEsol, in our DFT code (1 atoms): 8 s on 8 vCPUs (AMD EPYC)."]}